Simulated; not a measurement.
{"formula": "MgSnAsP", "space_group": "I2_12_12_1", "property": "piezoelectric response", "method": {"name": "r²SCAN+rVV10, from the Berry phases and stresses of strained cells, the Born charges and the vibrations at Γ, at 0 K, with the response to a field in r²SCAN", "program": "dft", "known_error": "In our tests of r²SCAN on three crystals like wurtzite, d₃₃ was 2 to 20% from the measured one, and a soft crystal's coefficients, or those whose electrons' and atoms' parts largely cancel, can be much further off."}, "notes": ["The coefficients are the independent ones of one domain, in Voigt's notation, with x along a and y in the plane of a and b. e is for a held strain, and d for a free crystal.", "The values leave out spin–orbit coupling.", "The remaining notes are on the crystal's structure and ground state.", "The gap in r²SCAN+rVV10 is typically 20 to 30% too narrow, by our tests."], "caution": "Some of these results are doubtful; see the notes after them.", "values": {"largest_longitudinal_e_C_per_m2": 0.12, "largest_longitudinal_d_pC_per_N": 1.7, "largest_shear_d_pC_per_N": 3.0, "size_of_hydrostatic_d_pC_per_N": 0.0, "largest_longitudinal_g_mV_m_per_N": 16.9, "largest_thickness_coupling_k2_percent": 0.1, "largest_shear_thickness_coupling_k2_percent": 0.3, "largest_clamped_film_e31f_C_per_m2": 0.11, "largest_harvesting_figure_GPa": 0.1, "e_C_per_m2": {"e14": 0.11, "e25": 0.11, "e36": 0.1}, "d_pC_per_N": {"d14": 2.9, "d25": 2.9, "d36": 3.0}, "elastic_constants_GPa": {"C11": 79.4, "C12": 47.0, "C13": 48.9, "C22": 85.8, "C23": 49.3, "C33": 80.0, "C44": 37.7, "C55": 37.9, "C66": 34.5}}, "structure": {"cell": {"a": 5.931, "b": 6.012, "c": 11.677}, "sites": [["Mg", "4c", 0, 0.25, 0.1169], ["Sn", "4c", 0, 0.25, 0.6236], ["As", "4a", 0.7562, 0, 0.25], ["P", "4b", 0.25, 0.9916, 0]], "relaxed_in": "r²SCAN+rVV10", "starting_structure": "a calculated one from the Open Quantum Materials Database"}, "ground_state": {"method": "r²SCAN+rVV10", "program": "dft", "energy_above_hull_meV_per_atom": 3, "magnetic_order": "none"}, "notes_on_the_results": {"notes": ["The longitudinal e is largest in size along (x, y, z) = (0.58, 0.58, 0.58), at +0.12 C/m². Of that, −0.63 comes from the electrons with the atoms held, and +0.75 from the atoms' shifts.", "A plate's most nearly longitudinal thickness vibration has a coupling k² of up to 0.1%, with the plate's normal along (x, y, z) = (0.58, 0.58, 0.56). Along it, the static permittivity with the cell held is 11.3, and the stiffness against stretching is 108 GPa. A shear thickness vibration's k² is up to 0.3%, with the normal along (x, y, z) = (0.71, 0.71, 0.00).", "In a film that its substrate holds in the plane, the transverse coefficient e₃₁,f, which is the charge on its faces for a stretch in the plane, is up to 0.11 C/m² in size, with the film's normal along a. The harvesting figure e₃₁,f²/ε is up to 0.1 GPa, with the normal along a, where the film's relative permittivity is 11.1.", "In size, the largest longitudinal d is 1.7 pC/N, along (x, y, z) = (0.58, 0.58, 0.58). The largest voltage coefficient g of a plate with electrodes on its faces, which is d over the free crystal's permittivity, both along its normal, is 16.9 mV m/N, along (x, y, z) = (0.58, 0.58, 0.57). The largest shear coefficient of any cut is 3.0 pC/N in size, with the field along c, and the shear in the plane normal to the field. The crystal isn't polar, so an equal pressure on all sides gives no polarisation.", "The electrons' and the atoms' parts largely cancel, so e and the figures that follow from it are rough."]}, "run_times": {"this_property": ["r²SCAN+rVV10 finite-difference Γ-point phonons with their ground state (8 atoms, 135 k-points): 3.0 min on 16 vCPUs (AMD EPYC).", "r²SCAN DFPT permittivity and Born charges with their ground state (8 atoms, 135 k-points, 896-point k-mesh for the field's response in a reduced basis): 4.6 min on 16 vCPUs (AMD EPYC).", "r²SCAN+rVV10 single point with Berry-phase polarisation, 7 runs (8 atoms, 6×6×6 k-mesh): 63 to 79 s each on 4 vCPUs (AMD EPYC), summing to 8.5 min.", "Together these used 2.6 vCPU-hours."]}}